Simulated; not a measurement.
{"property": "capture of carriers at a defect's level", "host": "monoclinic HfO₂", "formula": "HfO2", "space_group": "P2_1/c", "defect": "F on a site of O next to Nb on a site of Hf", "symbol": "F_O–Nb_Hf", "level": "(0/-1)", "lies_on": "site 2 of O's 2 kinds (3 Hf at a mean 2.08 Å in the crystal)", "series": ["Capture at the levels of F_O–Nb_Hf in monoclinic HfO₂", "Capture at the (0/-1) level of F_O in monoclinic HfO₂, alone and with a neighbouring defect", "Capture at the (0/-1) level of Nb_Hf in monoclinic HfO₂, alone and with a neighbouring defect"], "method": "Every value is calculated by DFT, and not measured, in our plane-wave PAW DFT code. Each is under its method's name: the screened hybrid HSE06; DD-r²SCAN, which is r²SCAN with a share of 1/ε∞ = 0.22 of unscreened exact exchange; the middle-range hybrid HISS; or plain r²SCAN, whose gap is too narrow. The cell has 144 sites, on r²SCAN's lattice, with one mean-value k-point and smooth cutoffs centred on 510 eV (HSE06 and HISS) and 570 eV (DD-r²SCAN and r²SCAN). Each charge's start came from a search of many sites, shapes and spins in r²SCAN and HSE06, on an earlier build. HSE06 relaxed those starts. To find two states that a downhill path joins, one charge's structure is then given the other charge and relaxed. Each method relaxed both states at those spins, and followed each along the line through the minima, with closed shells kept unpolarised. Lower electronic states were searched for at both minima's structures, and not at the other points. The points take a looser SCF tolerance than the default, which moved a test's energy by under 0.2 meV. Where the carrier leaves its orbital on the defect, the difference of the two curves is extended as a straight line. Levels have Kumagai and Oba's correction (Phys. Rev. B 89, 195205), and count from that method's own band edges. The ions beyond the cell are added, as a second vibration that a point charge displaces, to the relaxation energies, Huang–Rhys factors, light, barriers and cross-sections. Cross-sections follow Alkauskas, Yan and Van de Walle (Phys. Rev. B 90, 075202), on each method's anharmonic curves. All take HSE06's electron–phonon coupling with the bands within 26 meV of the edge, uncorrected for the cell's charge, and a point charge's Sommerfeld factor at HSE06's harmonic mean mass. That analysis is by our own code. There is no spin–orbit coupling, dispersion term, vibrational entropy or narrowing of the gap by vibrations.", "lab_check": {"result": "This kind missed most of the marks that were set before it was compared with measurements. Only its levels passed. The figures are HSE06's, mostly for Si, Ge and GaN, and no gate oxide or silicon nitride was checked.", "levels": "Passed in HSE06 and DD-r²SCAN, and missed in the other two. 55 of 57 were found, and missed by 0.13 eV on average (10% of the gap), and by up to 0.67. DD-r²SCAN's missed by 0.13, HISS's by 0.18 and r²SCAN's by 0.28. Differences within a host missed by 0.14 eV, which is 90% of their mean size, though those over 0.2 eV had the right sign in 93% of pairs. The only three in oxides (Ga₂O₃ and ZnO) were all about 0.4 eV too shallow (34 to 71% of their depth). HSE06's gaps of GaN and AlN are 8% too narrow, and the other hybrids' 5 to 16% too wide. Oxides' gaps may be further off.", "relaxation_energies": "Missed. 20 were too large by 0.17 eV on average (53% of the measured mean), as an offset and not a factor, and the other hybrids' were larger still. In GaN about 0.07 eV of that comes from how the measured ones are defined. Changes within a host were good to 28%, and those over 0.1 eV had the right sign in 96% of pairs. Ten phonon energies were 37% too low, largely as they leave out the ions beyond the cell.", "light": "Missed. All 16 energies were too low, by 0.45 eV on average (17%; DD-r²SCAN's missed by 12% and HISS's by 11%) and by up to 1.3 in ZnO, though changes over 0.2 eV within a host all had the right sign. Ten widths in GaN were within 11% on average, but their order was unreliable.", "cross_sections": "Missed badly. 30 of 44 got a value. The 16 that release under three times their relaxation energy were off by a median factor of 10, and by up to 10⁵. The other 14 were off by a median factor of about 6,000, and by up to 10¹⁰ or more, nearly all too low, as were all 7 at attractive centres.", "barriers": "Missed. The cross-sections' own had a value for only 11, which missed by 0.02 eV on average, or as much as their size. Of the 16 classical barriers on the curves, 8 were under 0.1 eV, and the rest were 0.12 to 2.3 eV. So a high barrier or a small cross-section here doesn't show that the real capture is slow."}, "known_error": "A random sample, of 69 levels of 25 defects, was repeated in HSE06 in a cell about twice as large, at one k-point. In gaps over 2 eV the levels moved by 0.3% of the gap on average, the relaxation energies by 1.5% of their mean and the barriers by 5% of theirs. In narrower gaps those were 1.3%, 7% and 27%, the last mostly in a few cases. Cross-sections typically moved under twofold, but at worst by over 10⁵ (in Ge). By the later, fuller set of those repeats, about one in nine distances between the minima, and one in seven Huang–Rhys factors, moved by 10% or more. Searching 26 crossings in all coordinates changed their barriers by about 20% of their mean, and lowered 5 by over 0.1 eV. In a small cell, VASP's HSE06 repeated 172 sums of the two relaxation energies to 0.3% of their mean in the wider gaps, and to 0.5% in the narrower. In one more it ended in another electronic state, and was 55% higher. A barrier that rests on an extended curve is rough. Searching 61 defects again, with three times the random moves, found a lower state at 7 of their 183 stable charges (4%).", "definitions": "Q is the mass-weighted distance along the straight line from the higher charge's minimum (x = 0) to the lower's (x = 1). A charge's relaxation energy is its energy at the other's structure above its own minimum. Its phonon energy is from the cell's curvature along Q about that minimum, and its Huang–Rhys factor counts the phonons in its relaxation. A barrier on the curves is the least classical energy at which the two states meet, with the carrier at its band's edge. Tunnelling or a crossing off the line can make a real activation energy far lower, and a repulsive centre's field adds to it. Marcus's is (released − λ)²/4λ, for the mean relaxation energy λ, where the two are within twofold. A capture is inverted if it releases more than the final charge's relaxation energy. Light's energies are vertical ones, between the level and that band's edge. They're given where they lie in the gap and both charges keep the carrier on the defect, and don't show that it glows. A width is at half height, for a Gaussian. It takes one vibration along the line for all those in the cell, and so is narrower than they would give wherever soft and stiff ones both take part. A cross-section is for direct capture by many phonons alone, into one final structure, and is the coefficient over √(3kT/m), with the density-of-states mass. It leaves out capture through excited or hydrogen-like states, other vibrations, Auger capture and light, so a real one can be far larger. The carrier is taken to be in its band, though many oxides trap holes by themselves. A host's atom between the sites, with an empty site beside it, has sometimes just swung aside by about 1 Å, with its bonds whole. A small v is a vacancy.", "notes_with_values_in_HSE06_unless_they_name_another_method": ["In this host HSE06 traps a hole with no defect, about 0.11 eV from its band's edge. So a defect binds one only by as much as its level is deeper than that.", "Some of these results are doubtful; see the notes after them."], "band_gap_eV": {"HSE06": 5.72, "DD-r²SCAN": 6.58, "HISS": 6.58, "r²SCAN": 4.59}, "level_above_valence_band_eV": {"HSE06": 5.64, "DD-r²SCAN": 6.25, "HISS": 6.52, "r²SCAN": 4.72}, "distance_between_the_minima_u½Å": {"HSE06": 2.47, "DD-r²SCAN": 2.54, "HISS": 2.49, "r²SCAN": 2.2}, "longest_move_of_an_atom_Å": {"HSE06": 0.21, "DD-r²SCAN": 0.21, "HISS": 0.21, "r²SCAN": 0.19}, "part_of_each_relaxation_energy_from_ions_beyond_the_cell_eV": 0.28, "states": [{"charge": 0, "net_spin_μB": 2, "structure_in_HSE06": "One F lies on a 3-fold site of O, with 2 Hf at 2.12 to 2.23 Å, 1 Nb at 2.21 Å and 3 O at 2.50 to 2.74 Å. One Nb lies on a 7-fold site of Hf, with 6 O at 2.09 to 2.27 Å and 1 F at 2.21 Å. Those two atoms are 2.21 Å apart.", "relaxation_energy_eV": {"HSE06": 0.98, "DD-r²SCAN": 1.04, "HISS": 1.08, "r²SCAN": 0.81}, "phonon_energy_meV": {"HSE06": 31, "DD-r²SCAN": 32, "HISS": 33, "r²SCAN": 30}, "Huang_Rhys_factor": {"HSE06": 26.0, "DD-r²SCAN": 28.0, "HISS": 28.0, "r²SCAN": 21.0}}, {"charge": -1, "net_spin_μB": 1, "structure_in_HSE06": "One F lies on a 3-fold site of O, with 2 Hf at 2.10 to 2.23 Å, 1 Nb at 2.23 Å and 3 O at 2.49 to 2.70 Å. One Nb lies on a 7-fold site of Hf, with 6 O at 2.10 to 2.28 Å and 1 F at 2.23 Å. Those two atoms are 2.23 Å apart.", "relaxation_is_a_rough_one_from_an_extended_curve_in": "HSE06, DD-r²SCAN, HISS and r²SCAN", "relaxation_energy_eV": {"HSE06": 0.8, "DD-r²SCAN": 0.85, "HISS": 0.88, "r²SCAN": 0.69}, "phonon_energy_meV": {"HSE06": 28, "DD-r²SCAN": 29, "HISS": 30, "r²SCAN": 24}, "Huang_Rhys_factor": {"HSE06": 22.0, "DD-r²SCAN": 23.0, "HISS": 23.0, "r²SCAN": 20.0}}], "electron_capture": {"reaction": "F_O–Nb_Hf(0) + e⁻ → F_O–Nb_Hf(-1)", "centre": "neutral", "energy_released_eV": {"HSE06": 0.08, "DD-r²SCAN": 0.33, "HISS": 0.05, "r²SCAN": -0.14}, "barrier_rests_on_an_extended_curve_in": "HSE06, DD-r²SCAN, HISS and r²SCAN", "barrier_on_the_curves_eV": {"DD-r²SCAN": 0.09}, "Marcus's_barrier_eV": {"HSE06": 0.18, "DD-r²SCAN": 0.1, "HISS": 0.22, "r²SCAN": 0.26}, "absorbed_light_that_frees_the_carrier_eV": {"HSE06": 1.06, "DD-r²SCAN": 1.38, "HISS": 1.13, "r²SCAN": 0.67}, "direct_multiphonon_cross_section_at_300_K_cm²": {"HSE06": 1.2e-16, "DD-r²SCAN": 4.9e-15, "HISS": 2.9e-17, "r²SCAN": 2.4e-18}, "its_range_among_the_hybrids_in_decades": 2.2, "in_HSE06": {"coupling_eV_per_u½Å": 0.081, "coupling_taken_at": "F_O–Nb_Hf(-1)", "Sommerfeld_factor_at_300_K": 1.0, "coefficient_at_300_K_cm³_per_s": 1.1e-09, "cross_section_cm²": {"150 K": 4.9e-18, "450 K": 4.8e-16}, "its_activation_energy_near_300_K_eV": 0.1}}, "hole_capture": {"reaction": "F_O–Nb_Hf(-1) + h⁺ → F_O–Nb_Hf(0)", "centre": "attractive", "energy_released_eV": {"HSE06": 5.64, "DD-r²SCAN": 6.25, "HISS": 6.52, "r²SCAN": 4.72}, "barrier_on_the_curves_eV": {"HSE06": "over 2.5", "DD-r²SCAN": "over 2.5", "HISS": "over 2.5", "r²SCAN": "over 2.5"}, "Marcus's_barrier_eV": {"HSE06": "over 2.5", "DD-r²SCAN": "over 2.5", "HISS": "over 2.5", "r²SCAN": "over 2.5"}, "emitted_light_eV": {"HSE06": 4.66, "DD-r²SCAN": 5.2, "HISS": 5.44, "r²SCAN": 3.92}, "its_width_at_0_K_eV": {"HSE06": 0.51, "DD-r²SCAN": 0.52, "HISS": 0.54, "r²SCAN": 0.49}, "doubts_on_the_cross_section": "In HSE06 the capture releases over three times its relaxation energy, where one vibration gives far too little, and other routes usually take over. An attractive centre often captures much faster through its hydrogen-like states.", "direct_multiphonon_cross_section_at_300_K_cm²": {"HSE06": "under 1e-24", "DD-r²SCAN": "under 1e-24", "HISS": "under 1e-24", "r²SCAN": "under 1e-24"}, "in_HSE06": {"coupling_eV_per_u½Å": 0.0054, "coupling_taken_at": "F_O–Nb_Hf(-1)", "Sommerfeld_factor_at_300_K": 15.0}}, "agreement_between_methods": {"the_level_lies": {"in the gap's upper half": "HSE06, DD-r²SCAN and HISS", "outside the gap": "r²SCAN"}, "the_lower_barrier_on_the_curves_is": {"the electron's": "HSE06, DD-r²SCAN, HISS and r²SCAN"}, "the_electron's_capture_is": {"not inverted": "HSE06, DD-r²SCAN, HISS and r²SCAN"}, "the_hole's_capture_is": {"inverted": "HSE06, DD-r²SCAN, HISS and r²SCAN"}, "range_of_λ_among_the_hybrids_as_percent_of_its_mean": 9}, "atoms_in_HSE06": {"orbital_that_takes_the_carrier": "By Löwdin's projections at x = 0.5 and one k-point, which can make like atoms differ, it has 40% on Nb1 (mostly d), 14% on Hf5 (mostly d), 8% on Hf4 (mostly d) and 6% on Hf3 (mostly d), and 8% on the half of the atoms that is furthest from the defect.", "bonds_and_near_distances_that_change_most_Å_from_0_to_-1": ["Hf3–O5 2.180 → 2.070", "O1–Nb1 2.085 → 2.172", "O4–Nb1 2.195 → 2.275", "O5–Nb1 2.205 → 2.266", "Hf5–O10 2.053 → 2.112", "Hf5–O9 2.148 → 2.197"], "columns": "atom | place at x = 0, in Å from the defect's middle | move to x = 1, in Å | moments at x = 0 and 1, in μB | Bader charges likewise", "nearest_atoms": ["F1 | 0.67 0.79 -0.40 | 0.05 -0.02 -0.04 | 0.04 0.01 | -0.81 -0.81", "Nb1 | -0.67 -0.79 0.40 | -0.07 0.11 0.05 | 1.52 0.95 | 2.13 1.84", "O1 | 1.13 -1.82 0.62 | 0.00 0.05 -0.02 | 0.04 0.02 | -1.34 -1.34", "O2 | 0.17 -0.02 2.19 | -0.04 -0.05 0.07 | 0.03 0.02 | -1.34 -1.35", "Hf1 | 2.42 1.93 -0.10 | 0.00 0.00 -0.01 | 0.00 0.00 | 2.77 2.77", "O3 | -1.70 -2.31 1.55 | 0.00 -0.03 0.00 | 0.04 0.02 | -1.39 -1.40", "O4 | -1.25 -2.25 -1.13 | -0.01 0.01 0.00 | 0.05 0.03 | -1.40 -1.40", "O5 | -2.24 0.42 1.37 | -0.19 0.02 0.10 | 0.04 0.01 | -1.40 -1.42", "Hf2 | -0.18 1.48 -2.35 | 0.01 0.00 -0.01 | 0.01 0.00 | 2.78 2.78", "O6 | -1.66 0.34 -1.30 | -0.02 0.01 -0.05 | 0.03 0.02 | -1.40 -1.41", "O7 | 1.56 2.52 -1.97 | 0.01 0.00 -0.01 | 0.00 0.00 | -1.37 -1.37", "O8 | 1.02 -0.04 -2.98 | 0.01 0.00 -0.01 | 0.00 0.00 | -1.36 -1.36", "Hf3 | -3.25 -1.14 2.51 | 0.02 -0.01 0.00 | 0.02 -0.01 | 2.77 2.73", "Hf4 | -1.02 1.43 2.94 | -0.02 0.00 -0.03 | 0.02 -0.03 | 2.77 2.71", "Hf5 | -2.78 1.85 -0.10 | 0.08 -0.04 0.02 | 0.02 -0.06 | 2.77 2.66", "O9 | -3.53 2.53 -1.99 | 0.01 0.00 0.01 | 0.00 0.00 | -1.36 -1.36", "O10 | -3.97 3.37 0.62 | 0.02 -0.01 0.00 | 0.00 0.00 | -1.36 -1.37"]}, "curves_in_HSE06": {"columns": "x | Q in u½Å | the cell's energy in eV above its own minimum, of F_O–Nb_Hf(0) | of F_O–Nb_Hf(-1). Brackets mark a point that the curve leaves out, as one charge's electrons are changing their state there or before it, and a dash one that wasn't obtained.", "points": ["-1.92 | -4.72 | 2.597 | (2.733)", "-1.41 | -3.47 | 1.400 | (1.563)", "-0.92 | -2.28 | 0.602 | (0.788)", "-0.45 | -1.11 | 0.141 | (0.346)", "0.00 | 0.00 | 0.000 | (0.210)", "0.25 | 0.62 | 0.044 | (0.210)", "0.50 | 1.23 | 0.175 | 0.125", "0.75 | 1.85 | 0.392 | 0.035", "1.00 | 2.47 | 0.697 | 0.000", "1.51 | 3.73 | 1.595 | 0.166", "1.96 | 4.84 | 2.701 | 0.615", "2.43 | 5.99 | 4.162 | 1.409", "2.91 | 7.19 | 6.017 | 2.606"]}, "host_crystal": {"primitive_cell_Å": ["5.1136 0.0000 -0.0068", "0.0000 5.1816 0.0000", "-0.8647 0.0000 5.2237"], "supercell_matrix": [[-1, 2, -1], [1, 2, 1], [2, -1, -1]], "nearest_image_Å": 12.4, "means_over_directions_in_r²SCAN": {"optical_permittivity": 4.55, "static_permittivity": 17.6, "mean_longitudinal_optical_phonon_meV": 83}, "masses_of_one_band_and_valley_in_HSE06": {"electron": {"density_of_states": 1.6, "harmonic_mean": 1.3}, "hole": {"density_of_states": 3.1, "harmonic_mean": 2.7}}}, "notes_on_the_results": {"notes_with_values_in_HSE06_unless_they_name_another_method": ["F_O–Nb_Hf(-1) is never the lowest charge (a negative U), by at least 0.05 eV: 0 and -3 are equal at 5.60 eV from the valence band's edge, though their lowest states and its own aren't all on one kind of site.", "In r²SCAN the level lies outside the gap, so one of the two charges would give up its carrier to a band."]}, "run_times": ["HSE06 relaxation and search for lower electronic states in our DFT code, 3 runs (144 atoms): 42 to 47 s each on one H100.", "HSE06 in our DFT code: both charges' relaxations, the points of both curves, and the searches for lower electronic states (144 atoms): 391 s on one H100.", "HSE06 relaxation of the perfect supercell, and band edges in the primitive cell, in our DFT code (144 atoms): 19 s on one H200.", "HSE06 electron–phonon couplings with the band edges in our DFT code (144 atoms): 134 s on one H100.", "DD-r²SCAN in our DFT code: both charges' relaxations, the points of both curves, and the searches for lower electronic states (144 atoms): 497 s on one H100.", "DD-r²SCAN relaxation of the perfect supercell, and band edges in the primitive cell, in our DFT code (144 atoms): 26 s on one H200.", "HISS in our DFT code: both charges' relaxations, the points of both curves, and the searches for lower electronic states (144 atoms): 407 s on one H100.", "HISS relaxation of the perfect supercell, and band edges in the primitive cell, in our DFT code (144 atoms): 49 s on one H200.", "r²SCAN in our DFT code: both charges' relaxations, the points of both curves, and the searches for lower electronic states (144 atoms): 1,973 s on 32 vCPUs (Intel Xeon 6975P-C).", "r²SCAN relaxation of the perfect supercell, and band edges in the primitive cell, in our DFT code (144 atoms): 21 s on 32 vCPUs (AMD EPYC)."]}